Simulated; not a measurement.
{"film": "amorphous WO₃", "guest": "Mo", "method": "Plane-wave PAW DFT in our DFT code, at Γ, in fixed periodic cells with one added atom of the guest. Many starts were proposed by a learned potential, and r²SCAN found every structure here, with a cutoff of 330 eV, coarse grids and a held total spin. Energies are single points at those structures, with a free spin and the program's search for lower electronic states, in r²SCAN, r²SCAN+rVV10 and PBEsol at 570 eV, and in HSE06 and DD-PBE0 at 510 eV. (The cutoffs are smooth, and the program's warnings quote their upper ends, 10% higher.) Another method may prefer another site, spin or path than r²SCAN's. DD-PBE0 is PBE0 with 1/ε∞ of exact exchange, here 0.29. A full shell with a wide gap was tested for a magnetic state only in r²SCAN. There is no spin–orbit coupling, and no thermal or zero-point term. A cell's highest filled and lowest empty Kohn–Sham levels are given where they lie at the guest, shifted for its images, which can put them outside the gap.", "cells": "The film is modelled by 6 periodic cells, with no surface, which were chosen from 7 for a low energy and a wide gap. First the learned potential PET-MAD-S 1.6 quenched them from the melt at a median rate of about 70 K/ps, with springs to keep hot anions from pairing. r²SCAN, in an earlier build of our DFT code, then aged each by keeping whichever of over 100 local disturbances lowered it, and r²SCAN+rVV10 relaxed it to zero stress. The cells that are wide enough to use are open ones, with large voids and many terminal O. This record uses 2 of them.", "check_against_measurements": "We found no measured energy of solution or charge level to check these against. Ten ions' bonds in silica, two silicate glasses and As₂Se₃ were a mean of 3.7% from those in X-ray absorption, and mostly too long, which missed our mark of 3%. The measured ions have compensating charges nearby, which these lack, and six are in a glass of another composition.", "known_errors": "Cells scatter by a median 0.14 eV, and in 10 trials another seed's first search moved the stablest energy by a mean of 0.15 eV (each about 6% of a typical one), and at worst by 0.65 eV. In cells four times as large, 9 energies at charge +1 moved by a mean of 0.02 eV (about 1%), 16 at +2 by 0.10 eV (2%), and 10 at higher charges by 0.25 eV (5%), and at worst by 0.53 eV. About a tenth of charged sites have a potential that is centred away from the guest, and can be further off. VASP's r²SCAN, at the same structures, differed from 21 energies of solution by a mean of 0.04 eV (1.5%). A search twice as hard found a site over 0.1 eV lower for 16 of 81 charges, and ended that much higher for 3. Real films have rarer and deeper sites, and other defects, than a few small cells do, and their density may differ.", "film_alone": {"atoms_in_a_cell": {"O": 81, "W": 27}, "density_g_per_cm3": 5.0, "gap_at_Γ_eV": {"r²SCAN": 2.71, "r²SCAN+rVV10": 2.71, "PBEsol": 2.35, "HSE06": 3.7, "DD-PBE0": 4.81}}, "definitions": "An energy of solution is that of moving one atom from its own crystal (bcc Mo, relaxed in each semilocal method on a dense mesh), or from the vacuum, to the lowest site found in a cell. Any electrons go to or from the middle of that method's gap. A real contact sets another Fermi level, and each eV higher adds the charge × 1 eV, so a negative energy needn't mean that the metal dissolves. A charge is the whole cell's, and needn't be the guest's oxidation state. Its images are corrected by Kumagai and Oba's scheme. Charges from 0 to +6 were tried. A learned potential relaxed over 100 starts in a cell, in its voids and its bonds, and at each charge r²SCAN relaxed the lowest few and some others. In cell 1 r²SCAN also started from low sites found there for W. In cell 2 r²SCAN also started from low sites found there for W. The guest replaces no atom, so a slow reaction with the film could end lower. A charge has values only if r²SCAN leaves no loose electron, hole or spin in the film in at least half of the cells, though the film's own bonds may take up or give a pair of electrons. A level under 0 or over the gap lies in a band. Two of the film's atoms count as bonded up to 0.33 Å over their covalent radii's sum, unless both are Si, Ge, B or P and they share two or more N, O or C neighbours. A bond is listed as broken or made only if their distance also changes by over 0.5 Å, and a metal's contacts with metals, Si or Ge aren't listed.", "stablest_charge_at_mid-gap": {"r²SCAN": "+6", "r²SCAN+rVV10": "+6", "PBEsol": "+6", "HSE06": "+6", "DD-PBE0": "+6"}, "its_mean_energy_of_solution_eV": {"from_its_crystal": {"r²SCAN": -7.79, "r²SCAN+rVV10": -7.24, "PBEsol": -7.04}, "from_the_free_atom": {"r²SCAN": -13.4, "r²SCAN+rVV10": -13.23, "PBEsol": -14.16, "HSE06": -14.75, "DD-PBE0": -14.89}}, "references'_moments_μB": {"the_free_atom": 6.0}, "methods_agree_on": {"the_sign_from_its_crystal": true, "the_sign_from_the_free_atom": true}, "by_charge": {"+6": {"mean_from_its_crystal_eV": {"r²SCAN": -7.79, "r²SCAN+rVV10": -7.24, "PBEsol": -7.04}, "mean_from_the_free_atom_eV": {"r²SCAN": -13.4, "r²SCAN+rVV10": -13.23, "PBEsol": -14.16, "HSE06": -14.75, "DD-PBE0": -14.89}, "r²SCAN_lowest_sites": {"cell 1": {"from_its_crystal_eV": -7.46, "charge_correction_in_that_eV": 2.26, "film's_bonds_changed": {"broken": {"W–O": 16}, "made": {"W–O": 13}}, "neighbours_Å": "O 1.75, O 1.77, O 1.78, O 1.81", "guest's_Bader_charge_e": 2.82, "cell's_moment_μB": 0, "atoms_within_3.6_Å_of_the_guest_xyz": "O 1.30 0.29 1.14; O -1.03 1.44 0.03; O -1.01 -1.26 0.75; O 0.72 -0.52 -1.57; O -2.26 0.57 2.10; O -2.13 0.08 -2.48; O 2.17 -2.42 -0.48; W -2.47 -1.31 2.17; W 2.34 -1.58 -2.19"}, "cell 2": {"from_its_crystal_eV": -8.11, "charge_correction_in_that_eV": 0.51, "film's_bonds_changed": {"broken": {"W–O": 12}, "made": {"W–O": 11}}, "neighbours_Å": "O 1.66, O 1.78, O 1.81, O 1.84", "guest's_Bader_charge_e": 2.78, "cell's_moment_μB": 0, "atoms_within_3.6_Å_of_the_guest_xyz": "O -1.37 -0.93 0.07; O 1.21 -0.58 1.16; O -0.36 1.68 0.57; O 0.76 -0.07 -1.68; O 1.85 1.84 2.05; O -0.24 -2.79 1.80; W 0.76 3.25 0.96; O 2.02 2.81 -0.37; W 2.54 0.21 2.46"}}}}, "charges_with_no_value": {"0": "In r²SCAN an electron lies in the film, away from the guest, in most or all of the cells.", "+1": "In r²SCAN an electron lies in the film, away from the guest, in most or all of the cells.", "+2": "In r²SCAN an electron lies in the film, away from the guest, in most or all of the cells.", "+3": "In r²SCAN much of the spin lies in the film, away from the guest, in most or all of the cells.", "+4": "In r²SCAN an electron lies in the film, away from the guest, in most or all of the cells.", "+5": "In r²SCAN an electron lies in the film, away from the guest, in most or all of the cells."}, "doubts": ["Some of these results are doubtful; see the notes after them."], "notes_on_the_results": {"doubts": ["At charge +6 in cell 1, the film ends 0.21 eV lower in r²SCAN once the guest is taken out again, and that gain isn't counted."]}, "run_times": ["the guest's starting places, by geometry alone, 2 runs: 9 to 10 s each on 4 vCPUs (AMD EPYC).", "relaxations with a learned potential, and not DFT, 28 runs (109 atoms): 3 to 25 s each on one shared H100.", "relaxations at each charge, in r²SCAN at the searches' cutoff, in our DFT code, 2 runs (109 atoms): 3,396 to 4,988 s each on 16 vCPUs (AMD EPYC).", "relaxations at each charge, in r²SCAN at the searches' cutoff, in our DFT code, 8 runs (109 atoms): 51 to 953 s each on 4 vCPUs (AMD EPYC, AMD EPYC 9755).", "single points in r²SCAN, then r²SCAN+rVV10, then PBEsol, with the search for lower states, in our DFT code, 8 runs (108 to 109 atoms): 149 to 1,521 s each on 8 vCPUs (AMD EPYC, AMD EPYC 9755, Intel Xeon).", "single points in HSE06, then DD-PBE0, with the search for lower states, in our DFT code, 2 runs (108 atoms): 16 to 29 s each on one H200.", "relaxations of the film with the guest taken out, in r²SCAN at the searches' cutoff, in our DFT code, 2 runs (108 atoms): 635 to 2,552 s each on 4 vCPUs (AMD EPYC 9755, Intel Xeon).", "single points in r²SCAN, with the search for lower states, in our DFT code, 2 runs (108 atoms): 290 to 431 s each on 8 vCPUs (AMD EPYC 9755).", "single points in HSE06, then DD-PBE0, with the search for lower states, in our DFT code, 6 runs (109 atoms): 22 to 62 s each on one H100.", "the free atom in r²SCAN, in our DFT code (1 atoms): 24 s on 8 vCPUs (AMD EPYC).", "the free atom in r²SCAN+rVV10, in our DFT code (1 atoms): 32 s on 8 vCPUs (AMD EPYC).", "the free atom in PBEsol, in our DFT code (1 atoms): 15 s on 8 vCPUs (AMD EPYC).", "the free atom in HSE06, in our DFT code (1 atoms): 23 s on 8 vCPUs (AMD EPYC).", "the free atom in DD-PBE0, in our DFT code (1 atoms): 38 s on 8 vCPUs (AMD EPYC).", "the guest's own crystal, relaxed in r²SCAN, in our DFT code (1 atoms): 11 s on 8 vCPUs (AMD EPYC).", "the guest's own crystal, relaxed in r²SCAN+rVV10, in our DFT code (1 atoms): 14 s on 8 vCPUs (AMD EPYC).", "the guest's own crystal, relaxed in PBEsol, in our DFT code (1 atoms): 8 s on 8 vCPUs (AMD EPYC)."]}